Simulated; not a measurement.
{"formula": "SnSb4O12", "space_group": "I4/mmm", "property": "large polarons", "method": {"name": "r²SCAN, by Fröhlich's model and Feynman's solution of it, from the band masses, the Born charges and the vibrations at Γ", "program": "dft", "known_error": "In our tests on six simple semiconductors and halides, the electrons' coupling lay within 20% of the value that follows from measurements in five (listed by Devreese, arXiv:cond-mat/0004497) and was half of it in CuCl (whose measured phonon we took from memory), and holes, edges of d or f bands and compounds of Pb, Bi or Po weren't tested."}, "notes": ["Spin–orbit coupling is left out. Where an edge is made of the levels of Sn or Sb, other than s levels, it can change that carrier's mass severalfold, and the other values change with the mass.", "Masses are in electron masses, at the polar phonons' energy from each band edge, and α is the Fröhlich coupling. The model leaves out short-range forces, which can trap a carrier whatever its α.", "Here k is in the reciprocal vectors of the cell that is given.", "The remaining notes are on the crystal's structure and ground state.", "The gap of an oxide of Zn, Cd, In or tetravalent Sn in r²SCAN is often half the real one."], "values": {"electron_frohlich_coupling": 1.31, "electron_polaron_binding_meV": 89, "electron_polaron_mass_m_e": 0.41, "hole_frohlich_coupling": 4.92, "hole_polaron_binding_meV": 352, "hole_polaron_mass_m_e": null, "mean_longitudinal_polar_phonon_meV": 67}, "structure": {"cell": {"a": 7.697, "c": 7.314}, "sites": [["Sn", "2a", 0, 0, 0], ["Sb", "8f", 0.25, 0.25, 0.25], ["O", "8h", 0.3061, 0.3061, 0], ["O", "16n", 0, 0.2349, 0.1779]], "relaxed_in": "r²SCAN", "starting_structure": "a calculated one from the Alexandria database"}, "ground_state": {"method": "r²SCAN", "program": "dft", "energy_above_hull_meV_per_atom": 96, "magnetic_order": "none"}, "notes_on_the_results": {"notes": ["ε∞ is 4.15 and ε₀ is 11.9, and 1/ε∞ − 1/ε₀, as a mean over directions, is 0.157. The longitudinal polar modes that screen most lie between 40 and 108 meV.", "Electrons, at Γ: the conductivity mass is 0.32, and α uses ⟨√m⟩² = 0.32. Summed over the polar modes, α is 1.31, and with a mean phonon of 67 meV the length √(ħ/2mω) is 13.3 Å. The polaron is bound by 88.9 meV, and its mass is 0.41.", "Holes, at a point near k = (0, 0, 0.33): the conductivity mass is 3.7, and α uses ⟨√m⟩² = 4.4. Summed over the polar modes, α is 4.92, and with a mean phonon of 66 meV the length √(ħ/2mω) is 3.6 Å. The polaron is bound by 352 meV, and its mass is 22. With the band's anisotropy, the coupling is taken to add to the polaron's mass as α = 5.80 would in a round band. By direction and band, the masses run from about 1.7 to 8.9 or more, so one mass stands for them only roughly. The polaron's mass counts as no value, since at so strong a coupling it rises steeply with any error in α, and the carrier may trap itself. At 0.64 Å⁻¹ from this edge the band is still within 0.05 eV of it, where even the heaviest fitted mass would put it 0.18 eV away. So the band is flatter along that way than the model takes it to be, or has another valley there, and these carriers' values are rough."]}, "run_times": {"this_property": ["r²SCAN DFPT Γ-point phonons, permittivity and Born charges with their ground state (17 atoms, 4×4×4 k-mesh, further k-points of its own for the field's response): 68 s on 16 vCPUs (Intel Xeon).", "r²SCAN single point with band energies, 2 runs (17 atoms, 45 k-points, bands at 49 k-points): 18 to 19 s each on 4 vCPUs (Intel Xeon).", "Together these used 21 vCPU-minutes."]}}